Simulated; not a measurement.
{"formula": "MgHfN2", "space_group": "R-3m", "property": "band gap", "method": {"name": "HSE06, without phonons or spin–orbit coupling, but for the values that name the coupling", "program": "dft", "known_error": "In our tests on 150 semiconductors to which it gave 1 to 4 eV, HSE06 missed the measured gap by 0.3 eV on average, and was up to about 1 eV too narrow in ionic ones."}, "notes": ["The change that spin–orbit coupling makes to the gap is from HSE06 made self-consistent with it.", "Coordinates of k are in the reciprocal axes of the conventional cell."], "structure": {"cell": {"a": 3.182, "c": 15.351}, "sites": [["Mg", "3a", 0, 0, 0], ["Hf", "3b", 0, 0, 0.5], ["N", "6c", 0, 0, 0.2456]], "relaxed_in": "r²SCAN", "starting_structure": "a calculated one from the Alexandria database"}, "values": {"band_gap_eV": 2.18, "gap_type": "indirect", "valence_top_at": "Γ", "conduction_bottom_at": "zone-boundary point k = (0, 0.5, 1)", "least_direct_gap_eV": 3.47, "least_direct_gap_at": "zone-boundary point k = (0, 0.5, 1)", "band_gap_with_spin_orbit_eV": 2.14, "least_direct_gap_with_spin_orbit_eV": 3.36}, "ground_state": {"method": "r²SCAN", "program": "dft", "energy_above_hull_meV_per_atom": 13, "band_gap_eV": 1.58, "band_gap_with_spin_orbit_eV": 1.55, "magnetic_order": "none"}, "notes_on_the_results": {"notes": ["The remaining notes are on the crystal's structure and ground state.", "The crystal lies 13 meV per atom above another structure of this formula, one built by analogy with a form of MgZrN₂, in space group I4_1/amd."]}, "run_times": {"this_property": ["HSE06 single point with band energies (4 atoms, 196 k-points, bands at 2 k-points): 7 s on 16 vCPUs (AMD EPYC).", "HSE06 single point (4 atoms, 108 k-points): 4 s on 16 vCPUs (AMD EPYC).", "HSE06+SOC single point (4 atoms, 108 k-points): 13 s on 16 vCPUs (Intel Xeon).", "Together these used 6.4 vCPU-minutes."]}}